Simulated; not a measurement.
{"formula": "Pd8AuSb2", "space_group": "Cm", "property": "Mössbauer parameters", "of": {"nucleus": "197Au"}, "method": {"name": "r²SCAN", "program": "dft", "known_error": "Those of linear gold(I) were 11 to 38% too small, and those of square-planar gold(III) up to 1.9 mm/s off, most of all where the measured one is near zero."}, "notes": ["Spin–orbit coupling is left out, which can move the gradients at and beside Au and Sb. In our tests it moved some heavy elements' by next to nothing, and Bi's in Bi₂Se₃ by over half."], "values": {"sites": {"Au": {"isomer_shift_mm_per_s": null, "quadrupole_splitting_mm_per_s": 1.11, "Vzz_1e21_V_per_m2": 10.2, "asymmetry": 0.39, "Vzz_axis": "at 69° to its shortest bond (to Pd)"}}}, "structure": {"cell": {"a": 7.312, "b": 13.495, "c": 4.674, "beta": 126.79}, "sites": [["Pd", "2a", 0, 0, 0], ["Pd", "2a", 0.2413, 0, 0.7371], ["Pd", "4b", 0.068, 0.3659, 0.9456], ["Pd", "4b", 0.2832, 0.1721, 0.1565], ["Pd", "4b", 0.2927, 0.3111, 0.6593], ["Au", "2a", 0.5451, 0, 0.4602], ["Sb", "4b", 0.0172, 0.1566, 0.3819]], "relaxed_in": "r²SCAN", "starting_structure": "a calculated one from the Alexandria database"}, "ground_state": {"method": "r²SCAN", "program": "dft", "energy_above_hull_meV_per_atom": 53, "magnetic_order": "none"}, "notes_on_the_results": {"notes": ["The parameters are for atoms at rest. Velocities are for the γ ray of 77.3 keV. The splitting has the sign of eQVzz, for the ground level's tabulated quadrupole moment Q of +547 mb (Stone, IAEA, INDC(NDS)-0833, 2021).", "At Au the isomer shift comes out as +0.90 mm/s.", "By Löwdin's projections in the DFT code, Au's d orbitals hold 9.76 electrons, and dxy + dx²−y² − (dxz + dyz)/2 − dz² is −0.04, with z along the axis of Vzz. These counts move charge from anions to cations, so they compare only between sites with like neighbours, and to about 0.03 electron. A positive imbalance makes Vzz more positive, but uneven p orbitals, which aren't counted, often outweigh it.", "The isomer shift is against a source in Pt, from the density at the nucleus by a straight line that is fitted to the measured shifts of 12 sites. It misses those by nearly a fifth of their range, so the shift isn't given as a value."]}, "run_times": {"this_property": ["r²SCAN single point with electric field gradients (11 atoms, 1,050 k-points): 2.1 min on 16 vCPUs (Intel Xeon).", "r²SCAN single point with electric field gradients on a coarser k-mesh as a check (11 atoms, 540 k-points): 3.5 min on 4 vCPUs (Intel Xeon).", "r²SCAN single point (11 atoms, 540 k-points): 71 s on 16 vCPUs (Intel Xeon).", "Together these used 67 vCPU-minutes."]}}